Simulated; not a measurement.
{"reaction": "Mo(CO)5(PF3) → Mo(CO)5 + PF3", "what": "Loss of PF3 from pentacarbonyl(trifluorophosphine)molybdenum as a neutral molecule, in the gas", "ligands": {"CO": "carbonyl", "PF3": "trifluorophosphine"}, "about": "Each species is calculated as one uncharged molecule in vacuum, in its lowest form found, whatever its form in a real solid, liquid or vapour. Molecules are chosen to fill series, and some have never been made.", "series": ["Loss of PF3 from M(CO)5(PF3) as a neutral molecule, in the gas", "Loss of L from Mo(CO)5L as a neutral molecule, in the gas"], "method": {"program": "The DFT code, in Gaussian basis sets, with all electrons and scalar relativity (X2C).", "structures": "Shapes, conformers and spins were searched with the learned potential OrbMol-v2. The lowest few of each spin were then relaxed in PBE0-D3(BJ), which also gave the harmonic vibrations. That used x2c-TZVPPall on C and H, and the energies' basis on other atoms.", "energies": "Single points on those structures, each with a search for lower electronic states, in x2c-TZVPPall (quadruple zeta from K on) with added diffuse functions, and with no counterpoise correction. Open shells are unrestricted, and so is a singlet where that lowers it. Each species has the spin that is lowest in ωB97M-V, which is the main method. ωB97M(2) is a double hybrid. Its second-order term can fail badly for a partly filled d shell, above all in the first row.", "CCSD(T)": "On restricted Hartree–Fock orbitals, in x2c-TZVPPall, plus MP2's change on going to x2c-QZVPPall with added diffuse functions. Hf to Hg instead have cc-pwCVTZ-PP and cc-pwCVQZ-PP, with core potentials. The valence is correlated, with any shells just under it, and the rest is frozen. It isn't extrapolated to a complete basis.", "thermal_terms": "An ideal gas at 1 bar, of rigid rotors with PBE0-D3(BJ)'s unscaled harmonic vibrations. The entropy of modes under about 100 cm⁻¹ is damped by Grimme's formula. Only one conformer counts, so entropies and free energies of floppy molecules are rough. All the methods share these terms, and the spin–orbit shift.", "charges_and_bond_orders": "Intrinsic charges and spin populations come from the DFT code's own form of intrinsic atomic orbitals, and bond orders are Wiberg–Mayer indices in similar orbitals.", "spin_orbit_coupling": "Its shift is that of self-consistent two-component PBE0, in a triple-zeta basis with spin–orbit core potentials on heavy atoms. A light degenerate radical has its first-order lowering instead, and a free F, Cl or Br atom has its hydride's shift plus that lowering (an atom's from the DFT code's built-in PBE atom)."}, "check_against_measurements": "On 25 measured binding enthalpies of neutral ligands (mostly CO on transition metals, and amines and ethers on group 13), ωB97M-V is off by a mean of 13 kJ/mol (12%), and misses the marks that were set beforehand. Its changes between like molecules are 52% off, and 23 of the 27 clear ones have the right sign. The other methods' mean errors are PBE0-D3(BJ) 14% (a miss), r²SCAN-D4 17% (a miss), ωB97M(2) 27% (a miss), CCSD(T) 9.9% on 18. CCSD(T)'s leaves out 2 cases with a free Cu atom or opposed spins, withheld by a rule made after this check showed that such values can be far off.", "check_of_the_search": "Of 139 random reactions that were searched again, with 2.5 times the effort and other random starts, 0 of 263 species and 2 of 32 saddles came out over 4 kJ/mol lower. The largest fall in a barrier was 41 kJ/mol (13%). The reaction enthalpies moved by a mean of 0.1 kJ/mol (0.04%). That leaves out 1 whose repeat hadn't ended.", "products_less_reactants": {"enthalpy_at_298_K_kJ_per_mol": {"ωB97M-V": 154.9, "PBE0-D3(BJ)": 160.2, "r²SCAN-D4": 153.6, "ωB97M(2)": 166.6, "CCSD(T)": 161.3}, "agreement": "The 5 values agree on its sign. They span 13 kJ/mol, or 8% of ωB97M-V's.", "its_parts_kJ_per_mol": {"ωB97M-V electronic energy": 161.7, "spin–orbit shift": -0.1, "PBE0-D3(BJ) zero-point energy": -5.7, "heating to 298 K": -0.9}, "PBE0-D3(BJ)_entropy_at_298_K_J_per_mol_K": 169, "ωB97M-V_Gibbs_energy_at_1_bar_kJ_per_mol": {"298 K": 105, "500 K": 68, "700 K": 32}, "D3(BJ)_dispersion's_part_of_PBE0's_value_kJ_per_mol": 19.3}, "the_broken_bond_in_PBE0-D3(BJ)": {"ligand": "PF3", "distances_Å": {"Mo–P": 2.369}, "bond_order": 0.64, "relaxed_force_constant_N_per_m": 164, "ligand's_intrinsic_charge_e": 0.14, "ligand's_Bader_charge_e": -0.09, "electronic_energy_to_part_the_unrelaxed_fragments_kJ_per_mol": 179, "their_relaxation_afterwards_kJ_per_mol": {"the rest": -12, "the ligand": -1}}, "ceilings_on_the_rate": {"method": "A rough ceiling, as no path was searched: the equilibrium constant, times the rate at which the two products would rejoin if every collision of hard spheres 5 Å across did so, and at most kT/h. A barrier to rejoining, a change of spin or the need to line up makes the real rate lower, perhaps by powers of ten. It's the forward rate alone, in the high-pressure limit, so a small molecule at a reactor's pressure can be far slower, and a surface far faster. The rates aren't checked against measurements, and an error of 10 kJ/mol changes one 8-fold at 300 °C. The methods share their entropies, whose error can be tenfold too, and isn't in the spread.", "200 °C": {"log10_of_the_rate_per_s": {"ωB97M-V": 1.6, "PBE0-D3(BJ)": 1.1, "r²SCAN-D4": 1.8, "ωB97M(2)": 0.3, "CCSD(T)": 0.9}, "spread_across_methods_in_powers_of_ten": 1.4, "in_ωB97M-V": {"set_by": "the products' parting", "ΔH_kJ_per_mol": 152, "log10_of_the_prefactor_of_exp(−ΔH/RT)_per_s": 18.5}}, "300 °C": {"log10_of_the_rate_per_s": {"ωB97M-V": 4.6, "PBE0-D3(BJ)": 4.2, "r²SCAN-D4": 4.8, "ωB97M(2)": 3.6, "CCSD(T)": 4.1}, "spread_across_methods_in_powers_of_ten": 1.2, "in_ωB97M-V": {"set_by": "the products' parting", "ΔH_kJ_per_mol": 151, "log10_of_the_prefactor_of_exp(−ΔH/RT)_per_s": 18.4}}, "400 °C": {"log10_of_the_rate_per_s": {"ωB97M-V": 6.7, "PBE0-D3(BJ)": 6.3, "r²SCAN-D4": 6.8, "ωB97M(2)": 5.8, "CCSD(T)": 6.2}, "spread_across_methods_in_powers_of_ten": 1.0, "in_ωB97M-V": {"set_by": "the products' parting", "ΔH_kJ_per_mol": 149, "log10_of_the_prefactor_of_exp(−ΔH/RT)_per_s": 18.3}}}, "species": [{"species": "Mo(CO)5(PF3)", "name": "pentacarbonyl(trifluorophosphine)molybdenum", "formula": "C5F3MoO5P", "spin": "singlet", "spins_tried": ["singlet", "triplet", "quintet"], "starts_relaxed": {"by the learned potential": 28, "by DFT, until clearly higher": 3}, "in_PBE0-D3(BJ)": {"bonds_to_the_centre": [{"ligand": "CO", "count": 5, "distances_Å": {"Mo–C": 2.046}, "bond_order": 0.81, "relaxed_force_constant_N_per_m": 211, "ligand's_intrinsic_charge_e": -0.05}, {"ligand": "PF3", "count": 1, "distances_Å": {"Mo–P": 2.369}, "bond_order": 0.64, "relaxed_force_constant_N_per_m": 164, "ligand's_intrinsic_charge_e": 0.14}], "angles_degrees": {"C–Mo–C": [90, 180], "C–Mo–P": [89, 90, 91, 179]}, "centre's_charge_e": {"intrinsic": 0.07, "Bader": 1.22}, "dipole_moment_D": 0.16, "highest_filled_level_eV": -7.32, "orbital_gap_eV": 5.43, "zero_point_energy_kJ_per_mol": 137.2, "entropy_at_298_K_J_per_mol_K": 546, "strongest_harmonic_infrared_bands_[cm⁻¹,km/mol]": [[606, 191], [882, 548], [891, 247], [2094, 4018], [2111, 834]], "atoms_Å": "Mo 0.000 0.000 0.000; C 1.518 1.343 0.278; O 2.363 2.087 0.435; C 0.864 -1.255 1.352; O 1.348 -1.954 2.106; C -1.519 -1.348 -0.275; O -2.361 -2.095 -0.427; C 1.063 -0.892 -1.505; O 1.654 -1.390 -2.338; C -1.064 0.888 1.508; O -1.653 1.379 2.346; F -1.482 2.876 -1.099; P -0.978 1.477 -1.573; F -0.126 1.959 -2.789; F -2.253 1.048 -2.363"}}, {"species": "Mo(CO)5", "name": "pentacarbonylmolybdenum", "formula": "C5MoO5", "spin": "singlet", "spins_tried": ["singlet", "triplet", "quintet"], "starts_relaxed": {"by the learned potential": 42, "by DFT, until clearly higher": 4}, "in_PBE0-D3(BJ)": {"bonds_to_the_centre": [{"ligand": "CO", "count": 4, "distances_Å": {"Mo–C": 2.046}, "bond_order": 0.82, "relaxed_force_constant_N_per_m": 198, "ligand's_intrinsic_charge_e": -0.05}, {"ligand": "CO", "count": 1, "distances_Å": {"Mo–C": 1.924}, "bond_order": 1.24, "relaxed_force_constant_N_per_m": 331, "ligand's_intrinsic_charge_e": -0.04}], "angles_degrees": {"C–Mo–C": [88, 90, 177]}, "centre's_charge_e": {"intrinsic": 0.24, "Bader": 1.26}, "dipole_moment_D": 2.69, "highest_filled_level_eV": -7.0, "orbital_gap_eV": 3.77, "zero_point_energy_kJ_per_mol": 109.0, "entropy_at_298_K_J_per_mol_K": 441, "strongest_harmonic_infrared_bands_[cm⁻¹,km/mol]": [[390, 134], [609, 67], [637, 66], [2043, 948], [2081, 4539]], "atoms_Å": "Mo 0.000 0.000 0.000; C 1.717 0.763 -0.808; O 2.634 1.202 -1.319; C -0.893 0.400 -1.657; O -1.426 0.639 -2.645; C -1.771 -0.740 0.709; O -2.786 -1.134 1.038; C -0.516 1.865 0.662; O -0.837 2.914 0.965; C 0.463 -1.842 -0.761; O 0.684 -2.846 -1.246"}}, {"species": "PF3", "name": "phosphorus trifluoride", "formula": "F3P", "smiles": "FP(F)F", "spin": "singlet"}], "run_times": ["search over shapes, conformers and spins, with the learned potential OrbMol-v2, 3 runs (4 to 15 atoms): 13 to 77 s each on 4 vCPUs (AMD EPYC, Intel Xeon).", "PBE0-D3(BJ) relaxations and vibrations, in the DFT code, 2 runs (11 to 15 atoms): 749 to 1,496 s each on 8 vCPUs (AMD EPYC).", "single points in four functionals, with PBE0's charges and bond orders, in the DFT code, 2 runs (11 to 15 atoms): 157 to 272 s each on 8 vCPUs (AMD EPYC).", "PBE0-D3(BJ) relaxations and vibrations, in the DFT code (4 atoms): 23 s on 4 vCPUs (AMD EPYC).", "single points in four functionals, with PBE0's charges and bond orders, in the DFT code (4 atoms): 13 s on 4 vCPUs (AMD EPYC).", "PBE0 single points without and with spin–orbit coupling, in the DFT code (15 atoms): 20 s on 8 vCPUs (AMD EPYC).", "CCSD(T) in a triple-zeta basis, and MP2 in a quadruple-zeta one, in the DFT code (15 atoms): 37 s on one H200.", "PBE0 single points without and with spin–orbit coupling, in the DFT code, 2 runs (4 to 11 atoms): 4 to 14 s each on 4 vCPUs (AMD EPYC).", "CCSD(T) in a triple-zeta basis, and MP2 in a quadruple-zeta one, in the DFT code (11 atoms): 331 s on 16 vCPUs (AMD EPYC).", "CCSD(T) in a triple-zeta basis, and MP2 in a quadruple-zeta one, in the DFT code (4 atoms): 8 s on 4 vCPUs (AMD EPYC).", "PBE0-D3(BJ) single points of the two unrelaxed fragments, in the DFT code (11 atoms): 22 s on 8 vCPUs (AMD EPYC)."]}